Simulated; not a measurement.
{"formula": "U(PO4)Cl", "space_group": "Cmcm", "property": "magnetic ground state among collinear orders", "method": {"name": "r²SCAN+U (U = 1 eV on uranium)", "program": "dft", "known_error": "On oxides and halides of Ce and uranium we have tested it on only two measured magnets, which are too few to give its error."}, "notes": ["The moments are spins alone, and a site's is that within a sphere whose radius is about 0.4 of its atom's shortest bond.", "The values with spin–orbit coupling rest on a further run, with no atom moved and the spins started along c. All the others leave it out.", "The moments on uranium are the spins alone, without the orbital moment, which opposes the spin and is usually as large or larger. The real moments on uranium, and their order, may be quite different, or they may vanish.", "In our tests on UO₂, CeO₂ and CeF₃, the gap in r²SCAN+U was about 1 to 3 eV too narrow (against the measured gaps in Chen and Kaltsoyannis, J. Phys. Chem. C 126, 11426, 2022; Lukens et al., Chemical Science, 2023; and Itoh et al., Journal of Luminescence, 2009).", "With spin–orbit coupling a gap in r²SCAN+U is usually too narrow, so it needn't be nearer the real one than the gap without."], "caution": "Some of these results are doubtful; see the notes after them.", "structure": {"cell": {"a": 5.257, "b": 11.809, "c": 7.02}, "sites": [["U", "4c", 0, 0.0933, 0.25], ["P", "4c", 0, 0.8127, 0.25], ["O", "8f", 0, 0.1046, 0.5775], ["O", "8g", 0.2381, 0.7402, 0.25], ["Cl", "4c", 0, 0.5059, 0.25]], "relaxed_in": "r²SCAN+U (U = 1 eV on uranium)", "starting_structure": "a calculated one from the Open Quantum Materials Database"}, "values": {"magnetic_order": "ferromagnetic", "kind_of_order_is_decided_in_this_method": false, "net_moment_μB_per_formula_unit": 2.0, "magnetisation_T": 0.21, "site_moments_μB": {"U": 1.68}, "with_spin_orbit": {"sizes_of_spin_moments_μB": {"U": 1.58}, "net_spin_moment_μB_per_formula_unit": 1.89}, "without_it_on_the_same_k_points": {"sizes_of_spin_moments_μB": {"U": 1.68}, "net_spin_moment_μB_per_formula_unit": 2.0}, "list_of_orders": [{"order": "parallel spins", "energy_meV_per_magnetic_atom": 0}, {"order": "spins opposed in half of the U–U pairs at 4.14 Å, none at 5.26 Å, half at 5.70 Å and none at 6.46 Å", "energy_meV_per_magnetic_atom": 0.2}, {"order": "spins opposed in none of the U–U pairs at 4.14 Å, none at 5.26 Å, all at 5.70 Å and all at 6.46 Å", "energy_meV_per_magnetic_atom": 0.3}, {"order": "spins opposed in none of the U–U pairs at 4.14 Å, all at 5.26 Å, half at 5.70 Å and half at 6.46 Å", "energy_meV_per_magnetic_atom": 0.3}, {"order": "spins opposed in all of the U–U pairs at 4.14 Å, none at 5.26 Å, all at 5.70 Å and none at 6.46 Å", "energy_meV_per_magnetic_atom": 0.3}]}, "ground_state": {"method": "r²SCAN+U", "program": "dft", "energy_above_hull_meV_per_atom": 0}, "notes_on_the_results": {"notes": ["By their coarse meshes of k-points, the list's energies can be several meV off.", "The lowest orders that were compared lie within 1 meV per magnetic atom of each other, so in this method the crystal would order only below about 10 K, if at all, unless other pairs of spins couple more strongly.", "The magnetic order is undecided, since the lowest states are too close to rank with confidence. One of them has opposed spins and no net moment, and the values are for another.", "This is the lowest state found from 11 collinear starts. The list's distances and energies, per U, are from rougher runs with fewer k-points, on the structure relaxed from parallel spins. The gap depends on the order: in r²SCAN+U and on the same k-points, another state, with opposed spins and no net moment, has a gap that is 0.14 eV wider. In the rougher runs, an opposed order at +0.5 meV per U has a gap in r²SCAN+U that is 0.24 eV wider than parallel spins'. The list leaves out further states, from +0.4 up.", "An order of the f orbitals strains the crystal by up to 1.1% and shifts atoms by up to 0.06 Å, which is averaged out in the structure that is given.", "The electrons with a U may settle in several states, and this is the lowest that a search found in this cell. The orbitals with a U have less symmetry than the starting structure, and the atoms were free to follow. An order of f orbitals can distort a crystal far more here than it really does. A run that starts from free atoms' orbitals, with high parallel spins, ends instead in another insulating state. That lies 10 meV per atom above the lowest state that a search of the orbitals finds, with both on a starting guess that a learned potential had relaxed and DFT hadn't."]}}